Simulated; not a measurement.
{"formula": "Y2SiO5", "space_group": "C2/c", "property": "point defect", "of": {"defect": "interstitial H"}, "method": {"name": "r²SCAN supercell at one k-point, searched from several starting structures in PBEsol, corrected for its size, and set against HSE06's band edges, with the energies of the states that are stable or nearly so from a larger supercell of 192 atoms", "program": "VASP 6.6.1, with our DFT code for the band edges and the permittivity, and pydefect 0.10.1 for the correction", "known_error": "Hydrogen's levels were 0.07 eV from measured ones on average in eight semiconductors, though in wide gaps it came out deep where a shallow state is also seen; formation energies were 0.5 eV off for Schottky and Frenkel pairs, nearly all in halides, and a like calculation of neutral oxygen vacancies was 0.8 eV off; those tests had no larger supercell."}, "notes": ["Charges from +1 to −1 were calculated, in a supercell of 96 atoms whose images lie 10.4 Å apart. There, at one mean-value k-point, away from Γ, VASP relaxed 28 defect structures with PBEsol, and then, with r²SCAN, the best at each charge that the defect held. A relaxation stops, often at its first step in the second functional, once it is predicted to gain under 4 meV more in the first or 8 meV in the second, and that gain is counted. One that runs out of steps may have up to 50 meV left. The size correction (after Kumagai and Oba) uses a static permittivity of 10.0 to 12.0 by axis.", "Only its likeliest places were calculated, so a lower one may have been missed. Only the nearest neighbours are listed, so longer bonds may be left out. HSE06 often makes so wide a gap too narrow, by a few tenths of an eV or, in the widest, by over 2 eV, so levels may lie further from one edge or both than is given, and one just inside the true gap may be missed. The edges' error also passes into the formation energies of charged states, and of those with a shallow or localised carrier.", "The remaining notes are on the crystal's structure and ground state.", "The gap in r²SCAN is typically 20 to 30% too narrow, by our tests."], "values": {"host_band_gap_eV": 6.51, "stable_charges": [1, -1], "transition_levels": [{"charges": "+1/-1", "above_valence_band_eV": 4.18, "below_conduction_band_eV": 2.33}], "formation_energy_with_fermi_level_at_valence_band_top_eV": {"+1": -2.23, "-1": 6.13}, "formation_energy_with_fermi_level_in_mid_gap_eV": 1.02, "growth_for_these_energies": {"favours_the_defect": "most", "chemical_potentials_from_elements_at_0_K_eV": {"H": -0.71}, "in_equilibrium_with": ["H₂ gas at 1000 K and 1 bar"]}}, "structure": {"cell": {"a": 14.431, "b": 6.739, "c": 10.426, "beta": 122.2}, "sites": [["Y", "8f", 0.0367, 0.2446, 0.4653], ["Y", "8f", 0.1416, 0.1234, 0.8352], ["Si", "8f", 0.1814, 0.4094, 0.3075], ["O", "8f", 0.0178, 0.0954, 0.8974], ["O", "8f", 0.0898, 0.4978, 0.1415], ["O", "8f", 0.1191, 0.2133, 0.3206], ["O", "8f", 0.2036, 0.1466, 0.6751], ["O", "8f", 0.2005, 0.4319, 0.9371]], "relaxed_in": "r²SCAN", "starting_structure": "a measured one from the Crystallography Open Database"}, "ground_state": {"method": "r²SCAN", "program": "our DFT code", "energy_above_hull_meV_per_atom": 0, "magnetic_order": "none"}, "notes_on_the_results": {"notes": ["Aligned by the mean electrostatic potential, HSE06's valence-band top lies 0.76 eV below r²SCAN's, and its conduction-band bottom 0.29 eV above r²SCAN's, whose gap is 5.45 eV with the supercell's settings. Unless it is said below, a deep level stays put while those edges move, so its depth changes by that edge's shift.", "With r²SCAN, VASP also relaxed the states that are stable or nearly so in a larger supercell, of 192 atoms whose images lie 13.5 Å apart, and corrected them likewise. That changed their energies by +0.01 eV at +1, 0.00 eV at 0 and 0.00 eV at −1. The results include those changes, while the structures and any other state's energy are the first cell's. Counting from the valence-band top, the first cell alone gave (+1/−1) at 4.19 eV.", "The level (+1/−1) takes more than one electron at once (negative U), and there the charge 0 lies 1.09 eV higher.", "At a charge of +1, it has 1 O at 0.99 Å. At a charge of −1, it has 2 Y at 2.27 Å and 6 O at 2.50 to 2.65 Å.", "With the Fermi level at the valence-band top, the formation energy is 3.04 eV at a charge of 0. By these runs that charge is never stable.", "H₂ is taken as no richer than at 1000 K and 1 bar, and all else is at 0 K. Steam and hydrogen's other gaseous compounds are counted only as solids at 0 K, so in a crystal that hydrogen reduces easily the true formation energy is higher. With the Fermi level less than 2.23 eV above the valence-band top, or less than 0.38 eV below the conduction-band bottom, its energy is below zero, so it would form until it had pushed the Fermi level back."]}, "run_times": {"this_property": ["Our DFT code, r²SCAN single point (32 atoms, 30 k-points): 17 s on 4 vCPUs (Intel Xeon 6975P-C).", "Our DFT code, HSE06 single point with band energies (32 atoms, 16 k-points, bands at 4 k-points): 2.1 min on 16 vCPUs (AMD EPYC).", "Our DFT code, r²SCAN single point with band energies (32 atoms, 60 k-points, bands at 4 k-points): 10 s on 16 vCPUs (AMD EPYC).", "Our DFT code, r²SCAN DFPT Γ-point phonons, permittivity and Born charges with their ground state (32 atoms, 30 k-points, further k-points of its own for the field's response): 86 s on 16 vCPUs (AMD EPYC).", "pydefect, finite-size charge corrections, 30 runs: 1 to 3 s each on 4 vCPUs, summing to 54 s.", "Its runs, timed or not, include those on the perfect crystal, and any on an element, but not those behind its hull of competing phases."]}}